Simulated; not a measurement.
{"formula": "Au5GaSn4", "space_group": "P1", "property": "Mössbauer parameters", "of": {"nucleus": "197Au"}, "method": {"name": "r²SCAN", "program": "dft", "known_error": "Those of linear gold(I) were 11 to 38% too small, and those of square-planar gold(III) up to 1.9 mm/s off, most of all where the measured one is near zero."}, "notes": ["Spin–orbit coupling is left out, which can move the gradients at and beside Au and Sn. In our tests it moved some heavy elements' by next to nothing, and Bi's in Bi₂Se₃ by over half.", "Where the asymmetry is near 1, the signs and Vzz's axis say little.", "The line was fitted to shifts from −1.47 to +2.45 mm/s, so one outside that range may be further off."], "caution": "The crystal's structure or ground state is in some doubt; see the notes after the results.", "structure": {"cell": {"a": 5.505, "b": 6.505, "c": 6.609, "alpha": 85.8, "beta": 67.31, "gamma": 77.56}, "sites": [["Au", "1a", 0, 0, 0], ["Au", "1a", 0.0744, 0.4227, 0.1937], ["Au", "1a", 0.2515, 0.7866, 0.3338], ["Au", "1a", 0.6922, 0.1752, 0.4781], ["Au", "1a", 0.7796, 0.5629, 0.6693], ["Ga", "1a", 0.7236, 0.7912, 0.3368], ["Sn", "1a", 0.1623, 0.1587, 0.5668], ["Sn", "1a", 0.2256, 0.6041, 0.7669], ["Sn", "1a", 0.5522, 0.9645, 0.8916], ["Sn", "1a", 0.6151, 0.4067, 0.102]], "relaxed_in": "r²SCAN", "starting_structure": "a calculated one from the Alexandria database"}, "values": {"sites": {"Au1": {"isomer_shift_mm_per_s": null, "quadrupole_splitting_mm_per_s": -1.2, "Vzz_1e21_V_per_m2": -9.98, "asymmetry": 0.92, "Vzz_axis": "at 32° to its shortest bond (to Ga)"}, "Au2": {"isomer_shift_mm_per_s": null, "quadrupole_splitting_mm_per_s": -0.9, "Vzz_1e21_V_per_m2": -8.04, "asymmetry": 0.59, "Vzz_axis": "at 63° to its shortest bond (to Ga)"}, "Au3": {"isomer_shift_mm_per_s": null, "quadrupole_splitting_mm_per_s": 0.63, "Vzz_1e21_V_per_m2": 5.37, "asymmetry": 0.83, "Vzz_axis": "at 84° to its shortest bond (to Ga)"}, "Au4": {"isomer_shift_mm_per_s": null, "quadrupole_splitting_mm_per_s": -0.89, "Vzz_1e21_V_per_m2": -7.88, "asymmetry": 0.66, "Vzz_axis": "at 64° to its shortest bond (to Ga)"}, "Au5": {"isomer_shift_mm_per_s": null, "quadrupole_splitting_mm_per_s": 0.81, "Vzz_1e21_V_per_m2": 7.57, "asymmetry": 0.28, "Vzz_axis": "at 73° to its shortest bond (to Ga)"}}}, "ground_state": {"method": "r²SCAN", "program": "dft", "energy_above_hull_meV_per_atom": 60, "magnetic_order": "none"}, "notes_on_the_results": {"notes": ["The parameters are for atoms at rest. Velocities are for the γ ray of 77.3 keV. The splitting has the sign of eQVzz, for the ground level's tabulated quadrupole moment Q of +547 mb (Stone, IAEA, INDC(NDS)-0833, 2021). A site's number counts its element's sites in the structure's order.", "At Au1 the isomer shift comes out as +3.47 mm/s.", "At Au2 the isomer shift comes out as +2.66 mm/s.", "At Au3 the isomer shift comes out as +3.17 mm/s.", "At Au4 the isomer shift comes out as +2.92 mm/s.", "At Au5 the isomer shift comes out as +3.45 mm/s.", "By Löwdin's projections in the DFT code, Au1's d orbitals hold 9.61 electrons, and dxy + dx²−y² − (dxz + dyz)/2 − dz² is +0.03, with z along the axis of Vzz; Au2's d orbitals hold 9.65 electrons, and dxy + dx²−y² − (dxz + dyz)/2 − dz² is +0.04, with z along the axis of Vzz; Au4's d orbitals hold 9.64 electrons, and dxy + dx²−y² − (dxz + dyz)/2 − dz² is +0.03, with z along the axis of Vzz. These counts move charge from anions to cations, so they compare only between sites with like neighbours, and to about 0.03 electron. A positive imbalance makes Vzz more positive, but uneven p orbitals, which aren't counted, often outweigh it.", "The isomer shift is against a source in Pt, from the density at the nucleus by a straight line that is fitted to the measured shifts of 12 sites. It misses those by nearly a fifth of their range, so the shift isn't given as a value.", "The remaining notes are on the crystal's structure and ground state.", "Started from a learned potential's guess instead, DFT relaxes the crystal into another form, with space group P1 and 21.48 Å³ per atom, which is 10 meV per atom lower, and which the energy above the hull doesn't count."]}, "run_times": {"this_property": ["r²SCAN single point with electric field gradients (10 atoms, 2,080 k-points): 7.3 min on 16 vCPUs (Intel Xeon).", "r²SCAN single point with electric field gradients on a coarser k-mesh as a check (10 atoms, 960 k-points): 58 s on 16 vCPUs (Intel Xeon).", "r²SCAN single point (10 atoms, 480 k-points): 38 s on 16 vCPUs (AMD EPYC).", "Together these used 2.4 vCPU-hours."]}}